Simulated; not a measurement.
{"material": "NiAl on CdTe(001)", "family": "semiconductors under one contact", "design": {"semiconductor": "CdTe", "face": "(001)", "contact": "NiAl"}, "name": "NiAl on CdTe(001)", "semiconductor": "CdTe", "semiconductor_face": "(001)", "contact": "NiAl", "contact_structure": "CsCl type", "contact_space_group": "Pm-3m", "spin": "none, so any magnetic order is left out", "terminating_element": null, "segregated_element": null, "method": "Periodic cells of alternating semiconductor and contact, each with two interfaces and its own orientation of the contact, which takes the strain. The learned potential PET-MAD chose each cell's endings and arrangement. Our DFT code then relaxed all but the semiconductor's middle in r²SCAN (PAW, 480 eV). A barrier joins r²SCAN's Fermi level to the bulk's HSE06 band edges through the electrostatic potential in that middle, with spin–orbit coupling in the valence edge. It and the interface energy are means of the cell's two interfaces. The interface energy is against the bulk semiconductor and the strained contact, whose strain energy is the learned potential's, at the chemical potentials given, which are in the middle of any range that is left free, and against the pure element for any added atoms. That with no reservoir has each cell at the potentials that favour it least, of those that the two crystals allow. A relaxation has settled once its forces are under 0.12 eV/Å and the next step promises under 0.03 eV, or once they are under 0.35 eV/Å and two steps have gained under 0.03 eV.", "check_against_measurements": {"summary": "The calculated electron barriers were compared with 84 published values, for cleanly laid metals and a few silicides on 16 semiconductors, and their difference between two semiconductors under one contact was 0.42 eV off (root mean square), or 0.38 eV without two partly finished cases. Diamond, SiC, GaN and ZnO were then set aside, as their barriers had been 0.6 to 1.2 eV off in separate checks of changing the contact, and on the other eleven it was 0.30 eV off, against 0.58 eV for predicting none, with barriers that were 0.16 eV too low on average, and nearly 0.4 eV on ZnS, ZnTe and CdTe. The difference between two contacts on one III–V crystal was worse than predicting none, and so was that between two nitrides or other such compounds on Si or Ge. On Ge, counting a later comparison, six of the seven contacts that were calculated under 0.35 eV measure 0.49 to 0.60. The ordered alloys, InAs, GaSb, AlSb, AlP, BP, BAs, BeTe, CdSe, the polar faces of CdS, compound contacts on any of these but Si and Ge, hole barriers, interface energies and the effect of changing the face are unchecked.", "properties": {"electron barrier": {"bar": "missed, with an error in a change of 0.42 eV, against a bar of 0.40 and 1.50 for predicting no change, once two partly finished cases are counted", "least_change_taken_as_resolved": "0.45 eV"}}, "failed": {"a barrier's change between two contacts on one III–V crystal": "an error in a change of 0.22 eV, against a bar of 0.40 and 0.17 for predicting no change", "a barrier's change between two nitrides or other such compounds on Si or Ge": "an error in a change of 0.36 eV, against a bar of 0.40 and 0.26 for predicting no change"}}, "notes": ["with one cell, the barrier is that of the arrangement found, and another search could give a different one", "every interface is clean and at 0 K; the search lets the outer 3 to 4 Å of each crystal mix, which for a reactive metal can take up most or all of the contact, as that may be only 11 Å thick", "the search is short and can miss the lowest arrangement, and the barriers have no image lowering or band bending", "the k-mesh is shifted to leave out the zone's centre, so states at a band's very edge aren't sampled; a negative barrier means that the Fermi level lies in the band, and its size is rough", "VASP supplied the band edges' small steps from the k-mesh to the true extrema, and the spin–orbit shift"], "caution": "Some of these results are doubtful; see the notes after them.", "electron_barrier_eV": 0.32, "hole_barrier_eV": 0.92, "hse06_band_gap_eV": 1.24, "interface_energy_J_per_m2": 1.33, "interface_energy_with_no_reservoir_J_per_m2": 2.17, "values_are": "means over the cells", "cells_without_a_result": 0, "barrier_standard_error_eV": 0.47, "barrier_standard_error_is": "from the difference between a cell's two interfaces", "chemical_potentials_against_the_elements_eV": {"Cd": -0.57, "Te": -0.57, "Ni": -0.68, "Al": -0.68}, "cells": [{"contact_face": "(100)", "contact_strains_percent": [2.5, 2.5], "area_angstrom2": 43.0, "formula": "Al25Cd14Ni20Te16", "electron_barrier_eV": 0.32, "hole_barrier_eV": 0.92, "interface_energy_J_per_m2": 1.33, "rough_electron_barriers_at_the_semiconductors_upper_and_lower_faces_from_the_field_in_its_middle_eV": [-0.15, 0.78], "k_mesh": [4, 4, 1], "largest_force_eV_per_angstrom": 0.041, "relaxation_settled": true, "thickest_mixed_layer_angstrom": 0.0, "contact_atoms": 45, "contact_atoms_over_3.6_angstrom_from_the_semiconductors": 36, "structure_from_the_learned_potential": {"lattice_angstrom": [[4.639, 4.639, 0.0], [-4.639, 4.639, 0.0], [0.412, 1.651, 38.491]], "species": ["Al", "Al", "Al", "Al", "Al", "Ni", "Ni", "Ni", "Ni", "Ni", "Al", "Al", "Al", "Al", "Al", "Te", "Te", "Cd", "Cd", "Te", "Te", "Cd", "Cd", "Te", "Te", "Cd", "Cd", "Te", "Te", "Cd", "Cd", "Te", "Te", "Cd", "Cd", "Te", "Te", "Cd", "Cd", "Te", "Te", "Cd", "Cd", "Te", "Te", "Al", "Al", "Al", "Al", "Al", "Ni", "Ni", "Ni", "Ni", "Ni", "Al", "Al", "Al", "Al", "Al", "Ni", "Ni", "Ni", "Ni", "Ni", "Al", "Al", "Al", "Al", "Al", "Ni", "Ni", "Ni", "Ni", "Ni"], "cartesian_positions_angstrom": [[0.096, 6.746, -16.279], [-0.834, 3.96, -16.266], [-3.605, 4.908, -16.264], [1.948, 3.052, -16.264], [2.896, 5.817, -16.262], [-2.686, 3.006, -14.892], [-1.775, 5.848, -14.889], [3.847, 3.98, -14.883], [1.005, 4.885, -14.875], [0.11, 2.13, -14.648], [0.092, 6.765, -13.499], [-0.889, 4.011, -13.48], [2.861, 5.798, -13.464], [2.018, 3.082, -13.456], [-3.572, 4.869, -13.455], [2.384, 4.5, -11.131], [-2.319, 4.302, -11.12], [-0.07, 6.251, -10.875], [-0.044, 0.066, -9.148], [0.013, 2.65, -8.313], [0.007, 6.796, -8.086], [-2.168, 2.311, -6.566], [2.192, 2.308, -6.565], [-2.32, 4.639, -4.92], [2.32, 4.639, -4.92], [4.639, 4.639, -3.28], [0.0, 4.639, -3.28], [0.0, 2.32, -1.64], [0.0, 6.959, -1.64], [2.32, 6.959, 0.0], [2.32, 2.32, 0.0], [-2.32, 4.639, 1.64], [2.32, 4.639, 1.64], [4.639, 4.639, 3.28], [0.0, 4.639, 3.28], [0.0, 2.32, 4.92], [0.0, 6.959, 4.92], [2.321, 7.024, 6.521], [2.323, 2.262, 6.518], [2.315, 4.641, 8.108], [-2.364, 4.646, 8.274], [0.048, 4.612, 9.745], [4.506, 4.631, 9.838], [0.233, 6.936, 11.466], [0.036, 2.341, 11.483], [-1.338, 2.788, 13.845], [1.428, 1.96, 13.851], [-0.386, 5.664, 13.86], [0.476, 8.364, 13.878], [2.362, 4.693, 14.023], [-2.272, 4.693, 15.019], [0.482, 3.777, 15.236], [-0.398, 0.974, 15.244], [-1.35, 7.461, 15.257], [1.449, 6.561, 15.276], [1.44, 1.898, 16.652], [-1.346, 2.848, 16.655], [-0.43, 5.617, 16.659], [0.522, 8.41, 16.664], [2.367, 4.691, 16.706], [-1.352, 7.462, 18.05], [-2.272, 4.692, 18.057], [1.442, 6.561, 18.051], [0.493, 3.765, 18.036], [-0.398, 0.981, 18.052], [0.509, 8.404, 19.444], [-0.418, 5.619, 19.443], [-1.344, 2.834, 19.443], [2.367, 4.694, 19.442], [1.441, 1.91, 19.442], [-1.359, 7.485, 20.829], [-2.262, 4.678, 20.842], [1.43, 6.535, 20.826], [0.512, 3.765, 20.832], [-0.405, 0.993, 20.832]]}, "structure_relaxed_in_r2scan": {"lattice_angstrom": [[4.639, 4.639, 0.0], [-4.639, 4.639, 0.0], [0.411, 1.654, 38.424]], "species": ["Al", "Al", "Al", "Al", "Al", "Ni", "Ni", "Ni", "Ni", "Ni", "Al", "Al", "Al", "Al", "Al", "Te", "Te", "Cd", "Cd", "Te", "Te", "Cd", "Cd", "Te", "Te", "Cd", "Cd", "Te", "Te", "Cd", "Cd", "Te", "Te", "Cd", "Cd", "Te", "Te", "Cd", "Cd", "Te", "Te", "Cd", "Cd", "Te", "Te", "Al", "Al", "Al", "Al", "Al", "Ni", "Ni", "Ni", "Ni", "Ni", "Al", "Al", "Al", "Al", "Al", "Ni", "Ni", "Ni", "Ni", "Ni", "Al", "Al", "Al", "Al", "Al", "Ni", "Ni", "Ni", "Ni", "Ni"], "cartesian_positions_angstrom": [[0.096, 6.748, -16.258], [-0.838, 3.964, -16.246], [-3.601, 4.898, -16.244], [1.953, 3.054, -16.245], [2.89, 5.812, -16.242], [-2.686, 3.002, -14.89], [-1.771, 5.849, -14.883], [3.851, 3.972, -14.879], [1.003, 4.892, -14.865], [0.105, 2.125, -14.687], [0.091, 6.768, -13.49], [-0.891, 3.993, -13.491], [2.871, 5.787, -13.475], [2.001, 3.083, -13.474], [-3.569, 4.881, -13.472], [2.35, 4.495, -11.153], [-2.332, 4.32, -11.152], [-0.078, 6.304, -10.887], [-0.077, 0.063, -9.2], [0.016, 2.639, -8.316], [0.008, 6.814, -8.075], [-2.167, 2.314, -6.583], [2.192, 2.306, -6.581], [-2.32, 4.639, -4.92], [2.32, 4.639, -4.92], [4.639, 4.639, -3.28], [0.0, 4.639, -3.28], [0.0, 2.32, -1.64], [0.0, 6.959, -1.64], [2.32, 6.959, 0.0], [2.32, 2.32, 0.0], [-2.32, 4.639, 1.64], [2.32, 4.639, 1.64], [4.639, 4.639, 3.28], [0.0, 4.639, 3.28], [0.0, 2.32, 4.92], [0.0, 6.959, 4.92], [2.32, 7.028, 6.545], [2.323, 2.259, 6.542], [2.303, 4.64, 8.109], [-2.38, 4.646, 8.286], [0.036, 4.593, 9.768], [4.475, 4.63, 9.879], [0.272, 6.931, 11.475], [0.039, 2.334, 11.515], [-1.331, 2.8, 13.883], [1.428, 1.949, 13.886], [-0.397, 5.668, 13.889], [0.494, 8.362, 13.914], [2.365, 4.694, 14.058], [-2.269, 4.693, 15.067], [0.478, 3.78, 15.222], [-0.387, 0.975, 15.232], [-1.348, 7.454, 15.25], [1.45, 6.567, 15.273], [1.438, 1.905, 16.649], [-1.34, 2.846, 16.652], [-0.425, 5.619, 16.657], [0.52, 8.41, 16.663], [2.369, 4.692, 16.706], [-1.345, 7.466, 18.036], [-2.27, 4.692, 18.042], [1.435, 6.558, 18.034], [0.499, 3.759, 18.02], [-0.399, 0.995, 18.039], [0.508, 8.408, 19.416], [-0.414, 5.615, 19.42], [-1.342, 2.837, 19.421], [2.364, 4.696, 19.423], [1.441, 1.915, 19.42], [-1.355, 7.48, 20.795], [-2.266, 4.686, 20.802], [1.434, 6.548, 20.794], [0.514, 3.767, 20.825], [-0.41, 0.988, 20.8]]}}], "notes_on_the_results": {"notes": ["in cell 1 the two interfaces together are rich in the semiconductor's anions, as the search could choose among a face's endings and add atoms; a real contact with fewer to draw on could have another barrier", "at electron barriers under 0.12 eV the Fermi level is inside r²SCAN's own conduction band, whose electrons may hold the barrier up", "the search could add or remove atoms at the chemical potentials given, as if from a reservoir, and the interface energy includes what that gained; had the two crystals been their only source, with pure elements left over, the same cells would give 2.17 J/m², or less if those elements reacted in turn", "the calculated gap is 0.2 to 0.4 eV narrower than the measured one"]}, "run_times": ["structure search with the learned potential PET-MAD (75 atoms): 475 s on 16 vCPUs (AMD EPYC).", "r²SCAN relaxation in our DFT code (75 atoms): 48 s on 16 vCPUs (AMD EPYC).", "r²SCAN single point in our DFT code (75 atoms): 339 s on 16 vCPUs (Intel Xeon)."]}